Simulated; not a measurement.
{"subject": "Diffusion of one W adatom on Cu(111) with Mo in a quarter of its top layer", "series": ["Adatoms on Cu(111) with Mo in a quarter of its top layer, in which the adatom changes", "W adatoms on Cu(111), with a solute in a quarter of its top layer, in which the solute changes"], "substrate": "The cell has Cu₆₀Mo₄ and one adatom, in 10.08 × 10.08 Å at 60°, and is 21.7 Å high. It was cut from the fcc crystal (a = 3.564 Å in PBEsol), with close-packed rows along x, and its lowest 32 atoms are held. The added element's arrangement is a chosen model, p(2×2), and wasn't compared with others, such as mixed, clustered or misfitted ones. In PBEsol the slab's moments of over 0.3 μB are all parallel. The clean slab was relaxed in each semilocal method, also from one random shake, which found nothing lower by over 0.02 eV. No other reconstruction was tried, whatever the real face does.", "method": {"PBEsol": "Plane-wave PAW in the DFT code, with a cutoff of 420 eV (the middle of a smooth one), 3 × 3 k-points centred on Γ, Gaussian smearing of 0.15 eV extrapolated to zero, and a dipole correction. Spin is collinear, with a free moment. Each site and saddle is converged to 0.03 eV/Å on DFT's own forces, and each saddle's DFT curvature along its path is negative or nearly zero, unless a doubt says otherwise. Forces had an SCF tolerance of 1e-6 eV an atom, which is looser than the default. Each energy had the default, and the program's search for lower electronic states. In a magnetic slab that search keeps the order of the slab's moments.", "r²SCAN+rVV10": "Converged in the same way at its own lattice constant (-0.1%), with a cutoff of 450 eV. PBEsol's points didn't give its barriers, so it had a search of its own, from those paths.", "RPBE": "Converged in the same way at its own lattice constant (+3.1%), with a cutoff of 420 eV. PBEsol's points didn't give its barriers, so it had a search of its own, from those paths.", "search": "The learned potential PET-MAD-S v1.6.0 and then PET-OMAD-S v1.0.0, corrected to this case's 47 PBEsol points, proposed the structures. From 10 unlike places it found 3 sites and traced 6 paths between sites, and 17 exchanges with one surface atom, of which DFT followed the lowest if it came within about 0.6 eV of the hops. Every energy here is DFT's, but which sites a saddle joins, and the stability of each point in other directions, rest on that corrected potential.", "left_out": "The energies have no zero-point or thermal part, and no spin–orbit coupling. The cell is neutral, and the surface has no defects but those named."}, "known_errors": ["No measurement on a strained, capped, alloyed or partly covered metal was compared. Against 87 measured barriers on flat faces, mostly of metals, r²SCAN+rVV10's median error is 26% (0.08 eV), more often too high than too low, which misses our mark of 20%. Between cases that share an adatom or a substrate and differ by over 0.1 eV, it has the right order in 169 of 186 pairs, with a mean error of 47% of the mean difference. The measurements have errors too, and those of different laboratories sometimes differ severalfold. On the 67 that all three have, the median errors are 25% in r²SCAN+rVV10, 26% in PBEsol and 19% in RPBE.", "Against 26 measured adsorption energies of metal atoms, nearly all on metals, r²SCAN+rVV10's median error is 26% (0.53 eV; always guessing the measured median gives 15%), and it binds too strongly in 21. That misses our mark of 10%.", "A harder search from other starts, begun on another potential, was made for 24 random cases of this sort. It changed none of 31 barriers by over 0.03 eV, and 2 more had a value in only one of the searches. Rearranged structures are only met by chance, and it met one over 0.1 eV below the usual search's lowest in 1 of those cases. In one its lowest site was 1.6 eV (20%) higher.", "In 15 random cases on flat metals, two more layers with a finer k-mesh and more vacuum changed barriers by a mean of 0.01 eV (2% of their mean size) and at most 0.03 eV, and adsorption energies by a mean of 0.04 eV (1% or less of their mean size) and at most 0.14 eV. In 1 case the larger cell gave no barrier. In one more the two cells' lowest sites were unlike structures, 2.8 eV apart.", "In 11 random cases on flat metals, a wider cell changed barriers by a mean of 0.01 eV (3% of their mean size) and at most 0.07 eV, and adsorption energies by a mean of 0.04 eV (1% of their mean size) and at most 0.11 eV. In one more the two cells' lowest sites were unlike structures, 1.1 eV apart."], "meanings": "An adsorption energy is from the clean slab and the free atom, and is negative where the atom binds. A barrier for hopping is the highest saddle on the lowest route that was found from the adatom's lowest site to a copy of it, less that site's energy. A structure counts as rearranged, and not as a site, if an atom of the slab has left its place, or if the adatom lies over 2 Å below where it would touch the slab from above (by covalent radii). In an exchange the adatom takes a surface atom's place, and that atom becomes the adatom. Its barrier also counts from the lowest site.", "doubts": ["Some of these results are doubtful; see the notes after them."], "energies_eV": {"barrier for exchange with a surface atom": {"PBEsol": 0.6, "r²SCAN+rVV10": 0.56, "RPBE": 0.581}, "adsorption energy": {"PBEsol": -6.047, "r²SCAN+rVV10": -5.032, "RPBE": -4.813}, "energy after an exchange, from the adatom's lowest site": {"PBEsol": -2.274}, "adsorption energy in the rearranged structure": {"PBEsol": -7.398}}, "not_found": ["The barrier for hopping in the easiest direction isn't given, as the searches disagree on the route. PBEsol's has its top at 0.24 eV, and at 0.43 in r²SCAN+rVV10, whose own search found another at 0.13. Which of them is right wasn't settled."], "agreement_between_methods": ["The adsorption energy spans 1.234 eV among these 3 methods, or 23% of their mean size.", "They agree on the sign of each energy that more than one of them gives."], "routes_in_PBEsol": {"barrier for exchange with a surface atom": "On the corrected potential the Cu atom that is pushed out ends 2.4 Å from where the adatom was."}, "sites_and_saddles_in_PBEsol": {"lowest site": {"nearest_neighbours_A": "1 Mo at 2.16", "height_over_the_clean_slab's_outermost_atom_A": 1.45, "most_displaced_atom_of_the_slab": "Cu, by 1.26 Å, with its neighbours 1 Cu at 2.41, 1 Mo at 2.47, 2 Cu at 2.50, 1 Mo at 2.58 Å", "adatom's_Bader_charge_e": 0.22, "adatom's_Hirshfeld_moment_muB_along_the_top_layer's": 0.01, "change_in_the_work_function_eV": -0.38, "atoms_around_the_adatom_A": "W 0.00 0.00 0.00; Mo 1.22 -0.70 -1.64; Cu -2.05 -0.27 -1.49; Cu -0.79 1.91 -1.49; Cu -0.81 -2.37 -1.33; Cu 1.65 1.89 -1.33; Cu 3.16 0.15 -0.39; Cu 1.45 -2.82 -0.39; Cu 0.51 1.15 -3.59; Cu -0.74 -1.02 -3.59; Cu -3.28 1.89 -1.57"}, "saddle of the hop, whose barrier isn't given": {"energy_over_the_lowest_site_eV": 0.238, "place": "0.7 Å from an fcc hollow (above no atom of the second layer)", "nearest_neighbours_A": "1 Mo at 2.13", "height_over_the_clean_slab's_outermost_atom_A": 1.6, "most_displaced_atom_of_the_slab": "Cu, by 0.44 Å", "adatom's_Bader_charge_e": 0.22, "adatom's_Hirshfeld_moment_muB_along_the_top_layer's": -0.05, "change_in_the_work_function_eV": -0.34, "adatom's_rough_share_of_the_motion_along_the_path": 0.11, "atoms_around_the_adatom_A": "W 0.00 0.00 0.00; Mo 0.77 -0.44 -1.93; Cu -1.92 -0.39 -1.57; Cu -0.62 1.86 -1.57; Cu -0.67 -2.51 -1.42; Cu 1.83 1.84 -1.41; Cu 3.19 -0.36 -1.26; Cu 1.91 -2.58 -1.27; Cu -3.16 1.83 -1.66; Cu -0.70 -1.12 -3.85; Cu 0.62 1.16 -3.85"}, "saddle of the exchange": {"energy_over_the_lowest_site_eV": 0.6, "nearest_neighbours_A": "1 Mo at 2.21, 1 Cu at 2.34, 1 Cu at 2.37", "height_over_the_clean_slab's_outermost_atom_A": 1.54, "most_displaced_atom_of_the_slab": "Cu, by 1.50 Å, with its neighbours 1 Cu at 2.29, 1 W at 2.37, 1 Cu at 2.40, 1 Mo at 2.51, 1 Mo at 2.68 Å", "adatom's_Bader_charge_e": 0.29, "adatom's_Hirshfeld_moment_muB_along_the_top_layer's": -0.04, "change_in_the_work_function_eV": -0.31, "adatom's_rough_share_of_the_motion_along_the_path": 0.37, "atoms_around_the_adatom_A": "W 0.00 0.00 0.00; Mo 1.68 0.61 -1.30; Cu -0.78 1.04 -1.95; Cu 1.32 -1.91 -0.47; Cu -1.81 -1.22 -1.64; Cu 0.67 3.03 -1.57; Mo -3.21 0.89 -1.51; Mo -0.48 -3.31 -1.53; Cu 0.61 0.14 -3.72; Cu 3.33 -1.32 -1.64; Cu -1.89 3.05 -1.63"}, "end of the exchange": {"energy_over_the_lowest_site_eV": -2.274, "nearest_neighbours_A": "2 Mo at 2.39, 1 Cu at 2.46, 2 Cu at 2.56, 2 Cu at 2.61, 1 Cu at 2.66", "height_over_the_clean_slab's_outermost_atom_A": 0.01, "most_displaced_atom_of_the_slab": "Cu, by 2.49 Å, with its neighbours 1 Cu at 2.37, 1 Cu at 2.38, 1 W at 2.46 Å", "place": "in the place of the atom that it pushed out", "adatom's_Bader_charge_e": 0.32, "adatom's_Hirshfeld_moment_muB_along_the_top_layer's": -0.02, "change_in_the_work_function_eV": -0.21, "atoms_around_the_adatom_A": "W 0.00 0.00 0.00; Mo -1.14 -2.10 0.08; Mo 1.25 2.04 0.08; Cu 1.54 -0.89 1.69; Cu -2.56 0.01 -0.05; Cu -1.29 2.21 -0.05; Cu -1.20 -0.77 -2.18; Cu 0.07 1.43 -2.19; Cu 1.33 -0.77 -2.17; Cu 2.71 0.00 -0.17; Cu 1.35 -2.35 -0.17; Cu -2.46 1.42 -2.15; Cu 2.58 1.43 -2.18; Cu 0.05 -2.95 -2.19"}, "other site 1": {"energy_over_the_lowest_site_eV": 0.021, "place": "0.3 Å from an fcc hollow (above no atom of the second layer)", "nearest_neighbours_A": "1 Mo at 2.16, 2 Cu at 2.39", "height_over_the_clean_slab's_outermost_atom_A": 1.67, "most_displaced_atom_of_the_slab": "Mo, by 0.32 Å", "adatom's_Bader_charge_e": 0.24, "adatom's_Hirshfeld_moment_muB_along_the_top_layer's": 0.01, "change_in_the_work_function_eV": -0.5, "atoms_around_the_adatom_A": "W 0.00 0.00 0.00; Mo -1.46 -0.84 -1.35; Cu 1.12 -1.03 -1.84; Cu -0.33 1.49 -1.84; Cu 2.21 1.28 -1.70; Cu -0.25 -3.07 -1.76; Cu -2.79 1.32 -1.76; Cu 0.99 0.58 -3.83; Mo 3.57 -0.88 -1.68; Mo 1.02 3.53 -1.68; Cu -0.27 -1.60 -3.83; Cu -1.52 0.57 -3.83"}, "rearranged structure": {"energy_over_the_lowest_site_eV": -1.351, "nearest_neighbours_A": "1 Cu at 2.39, 2 Mo at 2.40, 2 Cu at 2.59", "height_over_the_clean_slab's_outermost_atom_A": 0.93, "most_displaced_atom_of_the_slab": "Cu, by 1.68 Å, with its neighbours 1 Cu at 2.27, 2 Cu at 2.34, 2 Cu at 2.38, 1 W at 2.39, 1 Mo at 2.52, 2 Mo at 2.73 Å", "adatom's_Bader_charge_e": 0.23, "adatom's_Hirshfeld_moment_muB_along_the_top_layer's": 0.0, "change_in_the_work_function_eV": -0.13, "atoms_around_the_adatom_A": "W 0.00 0.00 0.00; Cu 0.00 -1.93 -1.41; Mo -2.17 -0.35 -0.95; Mo 2.17 -0.35 -0.95; Cu 1.30 2.05 -0.91; Cu -1.30 2.05 -0.91; Cu 0.00 1.07 -2.85; Cu -1.60 -2.62 0.14; Cu 1.60 -2.62 0.14; Cu -1.27 -1.02 -3.21; Cu 1.27 -1.02 -3.21; Cu -2.50 1.19 -3.08; Cu 2.50 1.19 -3.08"}}, "in_the_other_searches": {"r²SCAN+rVV10": {"lowest site": {"place": "0.2 Å from a bridge", "nearest_neighbours_A": "1 Mo at 2.17, 2 Cu at 2.41", "size_of_the_adatom's_moment_muB": 0.65}, "saddle of the easiest hop": {"place": "0.2 Å from a bridge", "nearest_neighbours_A": "1 Mo at 2.14, 1 Cu at 2.36", "size_of_the_adatom's_moment_muB": 0.22}}, "RPBE": {"lowest site": {"nearest_neighbours_A": "1 Mo at 2.17", "size_of_the_adatom's_moment_muB": 0.15}, "saddle of the easiest hop": {"place": "0.6 Å from the site atop an atom", "nearest_neighbours_A": "1 Cu at 2.37, 2 Mo at 2.50, 2 Cu at 2.66", "size_of_the_adatom's_moment_muB": 0.52}}}, "clean_surface": {"work_function_eV": {"PBEsol": 4.72, "r²SCAN+rVV10": 4.75, "RPBE": 4.49}, "top_layer's_d_band_centre_from_the_Fermi_level_eV": {"PBEsol": {"Cu": -2.92, "Mo": -0.54}}, "largest_Hirshfeld_moment_of_an_atom_muB": {"PBEsol": 1.04, "r²SCAN+rVV10": 1.96, "RPBE": 1.83}}, "free_atom": {"moment_muB": {"PBEsol": 6.0, "r²SCAN+rVV10": 6.0, "RPBE": 6.0}, "note": "Each is that method's lowest state, while the real atom has 4 unpaired electrons (by ASE's table)."}, "notes_on_the_results": {"doubts": ["The search in r²SCAN+rVV10 ended with a site or path that DFT hadn't converged and that might change a barrier.", "RPBE converged on a lower minimum than the one given, which the search's last paths don't include, so it may have missed a lower site.", "The search met a structure in which the atom has gone beneath the surface, or displaced or reacted with its atoms, and which is 1.35 eV lower in PBEsol, 1.15 eV lower in r²SCAN+rVV10 and 1.99 eV lower in RPBE. So any barriers are those of a metastable adatom, and the barrier to that structure, which wasn't calculated, may be lower.", "In PBEsol and RPBE a path between sites that is lower than the hop leads down into a rearranged structure, on the corrected potential. It wasn't counted as a hop, so the atom may well sink or react before it hops, and no rates are given.", "At the lowest site one of the slab's atoms has moved by 1.3 Å, so the adatom is partly embedded or the surface has buckled under it."]}, "run_times": ["r²SCAN+rVV10 relaxation of a bulk metal in the DFT code (1 atoms): 8 s on 8 vCPUs (AMD EPYC).", "r²SCAN+rVV10 relaxation of a clean slab (64 atoms): 686 s on 16 vCPUs (AMD EPYC).", "PBEsol relaxation of a bulk metal in the DFT code (1 atoms): 7 s on 8 vCPUs (AMD EPYC).", "PBEsol relaxation of a clean slab, 2 runs (64 atoms): 56 to 633 s each on 16 vCPUs (AMD EPYC, Intel Xeon).", "search for sites and paths on the learned potential PET-MAD-S v1.6.0 (65 atoms): 437 s on 8 vCPUs (AMD EPYC).", "PBEsol single points that steer the search in the DFT code, 13 runs (65 atoms): 14 to 45 s each on one H100.", "search for sites and paths on the learned potential PET-OMAD-S v1.0.0, corrected to the DFT points so far, 14 runs (65 atoms): 228 to 851 s each on 8 vCPUs (AMD EPYC, Intel Xeon).", "PBEsol points that settle a minimum, and its search for lower states, in the DFT code, 6 runs (65 atoms): 37 to 60 s each on one H100.", "PBEsol points that settle a saddle, and its search for lower states, in the DFT code, 4 runs (65 atoms): 44 to 77 s each on one H100.", "PBEsol single point of a clean slab, with the search for lower states, in the DFT code (64 atoms): 350 s on 16 vCPUs (AMD EPYC).", "PBEsol states of a free atom in the DFT code (1 atoms): 13 s on 8 vCPUs (AMD EPYC).", "r²SCAN+rVV10 single point of a clean slab, with the search for lower states, in the DFT code (64 atoms): 314 s on 16 vCPUs (AMD EPYC).", "r²SCAN+rVV10 states of a free atom in the DFT code (1 atoms): 31 s on 8 vCPUs (AMD EPYC).", "r²SCAN+rVV10 points that settle a minimum, and its search for lower states, in the DFT code, 7 runs (65 atoms): 57 to 164 s each on one H100.", "r²SCAN+rVV10 points that settle a saddle, and its search for lower states, in the DFT code, 9 runs (65 atoms): 82 to 223 s each on one H100.", "RPBE relaxation of a bulk metal in the DFT code (1 atoms): 6 s on 8 vCPUs (AMD EPYC).", "RPBE relaxation of a clean slab, 2 runs (64 atoms): 98 to 191 s each on 16 vCPUs (AMD EPYC, Intel Xeon).", "RPBE single point of a clean slab, with the search for lower states, in the DFT code (64 atoms): 243 s on 16 vCPUs (Intel Xeon).", "RPBE states of a free atom in the DFT code (1 atoms): 13 s on 8 vCPUs (AMD EPYC).", "RPBE points that settle a minimum, and its search for lower states, in the DFT code, 14 runs (65 atoms): 48 to 100 s each on one H100.", "RPBE points that settle a saddle, and its search for lower states, in the DFT code, 13 runs (65 atoms): 51 to 122 s each on one H100.", "search for sites and paths on the learned potential PET-OMat-S v1.0.0, corrected to the DFT points so far, 11 runs (65 atoms): 427 to 857 s each on 8 vCPUs (AMD EPYC, Intel Xeon).", "RPBE single points that steer the search in the DFT code, 16 runs (65 atoms): 16 to 39 s each on one H100.", "search for sites and paths on the learned potential PET-OMat-S v1.0.0, corrected to the DFT points so far (65 atoms): 627 s on 16 vCPUs (AMD EPYC).", "search for sites and paths on the learned potential PET-OMAD-S v1.0.0, corrected to the DFT points so far, 4 runs (65 atoms): 226 to 540 s each on 16 vCPUs (AMD EPYC, Intel Xeon).", "r²SCAN+rVV10 single points that steer the search in the DFT code, 6 runs (65 atoms): 19 to 30 s each on one H100."]}